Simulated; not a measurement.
{"formula": "C9H10O4", "space_group": "P2_1", "property": "effective masses", "method": {"name": "r²SCAN+rVV10 without spin–orbit coupling or phonons, as the bare bands' conductivity masses, averaged over each edge's carriers at 300 K", "program": "The DFT code and BoltzTraP2 26.3.1"}, "notes": ["A carrier's mass is the harmonic mean over directions.", "The distance to the next band is the least at one k-point, among the states within 0.1 eV of the edge.", "A density-of-states mass gives the effective density of states at 300 K, and can lie under the conductivity mass where a band isn't parabolic.", "Values are capped at 50 mₑ. A heavier mass is only rough, and the interpolation's noise can make it far too light.", "Coordinates of k are in the reciprocal axes of the conventional cell.", "The remaining notes are on the crystal's structure and ground state.", "In a crystal of molecules, the gap in r²SCAN+rVV10 was typically 35 to 45% narrower than by G₀W₀ in our tests."], "structure": {"cell": {"a": 6.094, "b": 11.279, "c": 6.634, "beta": 114.58}, "sites": [["C", "2a", 0.0132, 0, 0.4033], ["C", "2a", 0.0379, 0.067, 0.7565], ["C", "2a", 0.079, 0.5019, 0.4363], ["C", "2a", 0.2241, 0.0608, 0.4386], ["C", "2a", 0.2477, 0.1297, 0.7913], ["C", "2a", 0.3428, 0.1245, 0.6335], ["C", "2a", 0.328, 0.8094, 0.0496], ["C", "2a", 0.3307, 0.7597, 0.6901], ["C", "2a", 0.402, 0.7158, 0.9253], ["H", "2a", 0.0312, 0.5697, 0.1172], ["H", "2a", 0.0469, 0.8561, 0.097], ["H", "2a", 0.1358, 0.7711, 0.6065], ["H", "2a", 0.2412, 0.4524, 0.4623], ["H", "2a", 0.2584, 0.4089, 0.8104], ["H", "2a", 0.2947, 0.0578, 0.3134], ["H", "2a", 0.308, 0.6332, 0.9263], ["H", "2a", 0.3854, 0.6941, 0.6002], ["H", "2a", 0.4191, 0.8441, 0.6915], ["H", "2a", 0.5076, 0.1706, 0.6579], ["O", "2a", 0.0966, 0.4379, 0.7909], ["O", "2a", 0.1034, 0.7951, 0.0197], ["O", "2a", 0.3455, 0.1961, 0.9817], ["O", "2a", 0.4598, 0.8894, 0.1584]], "relaxed_in": "r²SCAN+rVV10", "starting_structure": "a measured one from the Crystallography Open Database"}, "values": {"electron_mass_mₑ": 7.3, "electron_masses_by_direction_mₑ": {"along b": 3.4, "at 10° from the normal to the bc plane": 15, "at 10° from c": 21}, "electron_density_of_states_mass_mₑ": 7.9, "effective_density_of_conduction_states_at_300_K_per_cm3": 5.6e+20, "conduction_bottom_at": "zone-boundary point k = (0.5, 0, 0)", "distance_to_the_next_conduction_band_eV": 0.0, "hole_mass_mₑ": 46, "hole_masses_by_direction_mₑ": {"along b": 37, "at 4° from c": 46, "at 4° from the normal to the bc plane": "over 50"}, "hole_density_of_states_mass_mₑ": 22, "effective_density_of_valence_states_at_300_K_per_cm3": 2.7e+21, "valence_top_at": "zone-boundary point k = (0, 0, 0.5)", "distance_to_the_next_valence_band_eV": 0.0}, "ground_state": {"method": "r²SCAN+rVV10", "program": "dft", "energy_above_hull_meV_per_atom": 196, "magnetic_order": "none"}, "notes_on_the_results": {"notes": ["Holes, whose edge lies at the zone-boundary point k = (0, 0, 0.5): 36.6 mₑ along b, 46.4 at 4° from c and 59 at 4° from the normal to the bc plane, with a harmonic mean of 45.6. Their density-of-states mass, with all bands and valleys, is 22.4 mₑ. At the edge's own wavevector, the next band lies 0.06 eV lower. Among the states within 0.1 eV of the edge, that vertical distance falls to zero.", "The remaining notes are on the crystal's structure and ground state.", "Its volume ends 8% smaller than in the measured structure from which it began. The calculation leaves out thermal and zero-point expansion."], "on_the_method": {"known_error": "We have no test on crystals of molecules or on bands as narrow as its electrons' and holes', whose masses depend strongly on the functional, and whose real carriers often hop as small polarons."}}, "run_times": {"this_property": ["r²SCAN+rVV10 single point with band energies, 6 runs (46 atoms, 24 k-points): from 13 s (bands at 1 k-point) to 1.7 min (bands at 320 k-points) on 16 vCPUs (Intel Xeon), summing to 5.4 min.", "BoltzTraP2, band interpolation and Boltzmann transport (46 atoms, 6 bands, 404 irreducible k-points): 5 s on 4 vCPUs (AMD EPYC).", "Together these used 86 vCPU-minutes."]}}